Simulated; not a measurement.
{"formula": "ScTi5Co6", "space_group": "Immm", "property": "electric field gradients and quadrupole couplings", "method": {"name": "r²SCAN", "program": "dft", "known_error": "In our tests on 74 crystals, none a known magnet or with a U, 83 quadrupole couplings lay typically 10% from the measured ones, but small ones can be far off, and in four salts with nearly degenerate d orbitals Fe's Mössbauer splittings were mostly 1.6 to 3 times too large."}, "notes": ["The gradients are for atoms at rest. Vzz is the tensor's principal value of largest size. A coupling is the size of eQVzz/h, for the isotope's tabulated quadrupole moment Q (Stone, IAEA, INDC(NDS)-0833, 2021). A site's number counts its element's sites in the structure's order.", "The gradients are those of the magnetic state, whose order, uneven filling of the orbitals or slight distortion can give a site a gradient or an asymmetry that the structure's symmetry forbids. Where it makes a site's atoms differ, the largest is given. An NQR line leaves out the hyperfine field of that order, which would split it.", "The remaining notes are on the crystal's structure and ground state.", "r²SCAN puts the magnetic metals Cr, Fe and Co too low in energy beside many of their compounds, so one that has been made can seem unstable, most of all where that element is among its competing phases.", "r²SCAN can give a metal moments that are too large, or that the real one lacks, and can choose the wrong order."], "caution": "Some of these results are doubtful; see the notes after them.", "values": {"sites": {"Sc": {"Vzz_1e21_V_per_m2": -0.15, "asymmetry": 0.97, "Vzz_axis": "along a", "isotope": "45Sc", "quadrupole_coupling_size_MHz": 0.774, "highest_NQR_line_MHz": 0.149}, "Ti1": {"Vzz_1e21_V_per_m2": 0.81, "asymmetry": 0.76, "isotope": "49Ti", "quadrupole_coupling_size_MHz": 4.84, "highest_NQR_line_MHz": 0.975}, "Ti2": {"Vzz_1e21_V_per_m2": -0.11, "asymmetry": 0.81, "isotope": "49Ti", "quadrupole_coupling_size_MHz": 0.663, "highest_NQR_line_MHz": 0.132}, "Ti3": {"Vzz_1e21_V_per_m2": -0.42, "asymmetry": 0.74, "isotope": "49Ti", "quadrupole_coupling_size_MHz": 2.49, "highest_NQR_line_MHz": 0.502}, "Co1": {"Vzz_1e21_V_per_m2": 0.65, "asymmetry": 0.97, "isotope": "59Co", "quadrupole_coupling_size_MHz": 6.65, "highest_NQR_line_MHz": 1.28}, "Co2": {"Vzz_1e21_V_per_m2": 0.55, "asymmetry": 0.34, "isotope": "59Co", "quadrupole_coupling_size_MHz": 5.61, "highest_NQR_line_MHz": 1.19}}}, "structure": {"cell": {"a": 4.258, "b": 6.042, "c": 12.779}, "sites": [["Sc", "2a", 0, 0, 0], ["Ti", "2d", 0.5, 0, 0.5], ["Ti", "4i", 0, 0, 0.3333], ["Ti", "4j", 0.5, 0, 0.1676], ["Co", "4h", 0, 0.238, 0.5], ["Co", "8l", 0, 0.2559, 0.1709]], "relaxed_in": "r²SCAN", "starting_structure": "a calculated one from the Alexandria database"}, "ground_state": {"method": "r²SCAN", "program": "dft", "energy_above_hull_meV_per_atom": 12, "magnetic_order": "ferromagnetic"}, "notes_on_the_results": {"notes": ["At Sc, a coarser mesh of k-points changes the gradient by 17%.", "At Ti1, Ti2, Ti3, Co1 and Co2, a coarser mesh of k-points may change the gradient by up to a quarter, or by 0.04 × 10²¹ V/m² where it is small.", "Where the asymmetry is near 1, Vzz's sign and axis say little."]}, "run_times": {"this_property": ["r²SCAN single point with electric field gradients, 2 runs (12 atoms, spin-polarised): 38 s (540 k-points) and 59 s (1,125 k-points) on 16 vCPUs (AMD EPYC)."]}}